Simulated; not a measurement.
{"formula": "BaMn3O6", "space_group": "C2/m", "property": "relaxed structure and formation energy", "method": {"name": "r²SCAN+U (U = 1.7 eV on Mn)", "program": "dft", "known_error": "On oxides and halides with a U in our tests, it missed measured formation enthalpies by 0.03 eV per atom and volumes by 1% on average. Its competing phases and elements may have used any of our builds. Put on one zero, their energies agreed within 0.13 meV per atom in nine of ten, but about one magnetic run in fifty ended in another state."}, "notes": ["A learned potential took the relaxation's first steps, and DFT finished it. No distortion of lower symmetry was looked for, except any that an order of spins or orbitals brings, so the crystal may be unstable against one.", "The hull is built from a list of measured and predicted phases of these elements, in the same method. Most of those were relaxed by a learned potential and then loosely by DFT, which in a few left the potential's cell as it was.", "The energies of the metals with a U, and of O₂, F₂ and Cl₂, each have a shift that is fitted to measured formation enthalpies.", "The states at the Fermi level are averaged over about 0.1 eV.", "A label such as Mn1 counts that element's sites, in the structure's order.", "The formation energy is relative to bcc Ba, Mn's fitted energy and O₂'s fitted energy.", "Our list of phases has no other structure of this formula, so none was compared.", "r²SCAN+U can choose the wrong magnetic order, or give one to a crystal that really has none."], "caution": "Some of these results are doubtful; see the notes after them.", "structure": {"cell": {"a": 20.867, "b": 3.996, "c": 5.682, "beta": 98.04}, "sites": [["Ba", "4i", 0.4319, 0, 0.2155], ["Mn", "4i", 0.0633, 0, 0.2821], ["Mn", "4i", 0.2063, 0, 0.3521], ["Mn", "4i", 0.2058, 0, 0.8511], ["O", "2a", 0, 0, 0], ["O", "2c", 0, 0, 0.5], ["O", "4i", 0.1441, 0, 0.5636], ["O", "4i", 0.1453, 0, 0.0742], ["O", "4i", 0.2711, 0, 0.6356], ["O", "4i", 0.2737, 0, 0.1386], ["O", "4i", 0.4357, 0, 0.7187]], "relaxed_in": "r²SCAN+U (U = 1.7 eV on Mn)", "before_relaxation": {"source": "a calculated one from the Materials Project", "space_group": "C2/m", "cell": {"a": 21.261, "b": 4.056, "c": 5.783, "beta": 98.02}, "sites": [["Ba", "4i", 0.4321, 0, 0.2156], ["Mn", "4i", 0.0632, 0, 0.2822], ["Mn", "4i", 0.2061, 0, 0.3526], ["Mn", "4i", 0.2057, 0, 0.8518], ["O", "2a", 0, 0, 0], ["O", "2c", 0, 0, 0.5], ["O", "4i", 0.1438, 0, 0.565], ["O", "4i", 0.145, 0, 0.0745], ["O", "4i", 0.2708, 0, 0.6351], ["O", "4i", 0.2732, 0, 0.1388], ["O", "4i", 0.436, 0, 0.7188]]}}, "values": {"formation_energy_eV_per_atom": -2.223, "energy_above_hull_meV_per_atom": 57, "band_gap_eV": 0.0, "states_at_fermi_level_per_eV_per_atom": 0.13, "unenhanced_sommerfeld_coefficient_mJ_per_K2_per_mol_of_atoms": 0.31, "density_g_per_cm3": 5.64, "volume_Å3_per_atom": 11.73, "magnetic_order": "ferromagnetic", "kind_of_order_is_decided_in_this_method": false, "net_moment_μB_per_formula_unit": 11.0, "dimensions_of_bonding": 3, "is_polar": false, "nearest_neighbours_Å": {"Mn–O": 1.89, "Ba–O": 2.74}, "neighbours": {"Ba": "12 O at 2.74 to 3.27 Å [BaO₁₂ cuboctahedron]", "Mn1": "6 O at 1.93 to 2.21 Å [MnO₆ octahedron, uneven bonds, angles 79 to 95°]", "Mn2 and Mn3": "6 O at 1.89 to 2.05 Å [MnO₆ octahedron, angles 81 to 99°]", "O1 and O2": "2 Mn at 1.93 Å (180° apart) and 4 Ba at 2.83 Å", "O3": "3 Mn (1 at 1.89, 1 at 1.93 and 1 at 2.16 Å) and 2 Ba at 2.94 Å", "O4": "3 Mn (1 at 1.89, 1 at 1.91 and 1 at 2.21 Å, the nearest two 97° apart) and 2 Ba at 2.93 Å", "O5": "4 Mn (1 at 1.95, 1 at 1.96 and 2 at 2.05 Å)", "O6": "4 Mn (1 at 1.98, 1 at 2.01 and 2 at 2.04 Å) and 1 Ba at 3.27 Å", "O7": "2 Mn at 2.00 Å (179° apart) and 3 Ba (1 at 2.74, 1 at 2.84 and 1 at 2.85 Å)"}, "shortest_distances_of_other_pairs_Å": {"Mn–Mn": 2.84, "Ba–Mn": 3.37, "Ba–Ba": 3.99}, "lowest_mixture_of_other_formulas": [{"formula": "BaMnO3", "space_group": "P6_3mc", "share_of_atoms": 0.429, "formation_energy_eV_per_atom": -2.539, "structure_is_from": "the Materials Project"}, {"formula": "Mn3O4", "space_group": "I4_1/amd", "share_of_atoms": 0.3, "formation_energy_eV_per_atom": -2.061}, {"formula": "BaMn6O12", "space_group": "C2/m", "share_of_atoms": 0.271, "formation_energy_eV_per_atom": -2.112, "structure_is_from": "the Materials Project"}], "energy_above_that_mixture_meV_per_atom": 57}, "notes_on_the_results": {"notes": ["Through its 12 O, Ba shares faces with 4 Ba and 8 Mn, and corners with 6 Ba and 6 Mn. Through its 6 O, Mn1 shares faces with 6 Ba, an edge with 1 Mn, and corners with 6 Mn (Mn–O–Mn 170 to 180°). Through its 6 O, Mn2 shares edges with 7 Mn, and corners with 5 Ba and 2 Mn (Mn–O–Mn 154°). Through its 6 O, Mn3 shares faces with 2 Ba, edges with 6 Mn, and corners with 1 Ba and 4 Mn (Mn–O–Mn 156 to 171°).", "The relaxed crystal is itself among the listed phases, one from the Materials Project, and the Materials Project or the COD lists a sample in its space group.", "The magnetic order is undecided, since the lowest states are too close to rank with confidence.", "Occupations of the d shells' natural orbitals, out of 1 for each spin, with U = 1.7 eV on Mn: Mn1, majority 1.00, 0.99 × 2, 0.77, 0.67 and minority 0.20, 0.16, 0.10, 0.09, 0.08; Mn2, majority 0.99 × 3, 0.81, 0.49 and minority 0.28, 0.19, 0.09 × 2, 0.08; Mn3, majority 0.99 × 3, 0.82, 0.57 and minority 0.24, 0.18, 0.09 × 2, 0.08.", "The electrons with a U may settle in several states, and this is the lowest that a search found in this cell.", "Its electrons could fill whole bands, but these overlap the next by at least 1.54 eV.", "The crystal comes out as a metal with its U, which suits insulators: a U favours moments, and an order of charges or orbitals that would open a gap can be missed."]}, "run_times": {"relaxation_and_ground_state": ["r²SCAN+U single point, 8 runs (20 atoms, spin-polarised): from 9 s (25 k-points, light settings) to 23 s (40 k-points) on 4 vCPUs (AMD EPYC), summing to 2.1 min.", "r²SCAN+U single point, 52 runs (spin-polarised): from 10 s (20 atoms, 120 k-points, light settings) to 98 s (40 atoms, 60 k-points, light settings) on 16 vCPUs, summing to 21 min.", "r²SCAN+U search for the lowest filling of the orbitals, 2 runs (20 atoms, 15 k-points, spin-polarised, light settings): 15 to 27 s each on 4 vCPUs (AMD EPYC).", "r²SCAN+U relaxation, 5 runs (spin-polarised): from 37 s (20 atoms, 189 k-points, 6 steps) to 1.8 min (20 atoms, 200 k-points, 10 steps) on 16 vCPUs (AMD EPYC), summing to 5.6 min.", "r²SCAN+U single point with band energies, 2 runs (20 atoms, 405 k-points, spin-polarised): 34 s (bands at 36 k-points) and 48 s (bands at 264 k-points) on 16 vCPUs (AMD EPYC).", "Together these used 7.5 vCPU-hours."]}}